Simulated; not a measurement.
{"formula": "Zn4V2O9", "space_group": "P2_1", "property": "point defect", "of": {"defect": "interstitial H"}, "method": {"name": "HSE06 supercell at one k-point, with the atoms held where r²SCAN left them after a search in PBEsol, and corrected for its size", "program": "VASP 6.6.1, with our DFT code for the band gap and the permittivities, and pydefect 0.10.1 for the correction", "known_error": "This sort of defect wasn't checked systematically, but donors' levels deeper than 0.1 eV were 0.3 eV from measured ones on average, and anion vacancies' 0.5 eV."}, "notes": ["Charges from +1 to −1 were calculated, in a supercell of 120 atoms whose images lie 10.4 Å apart. There, at one mean-value k-point, away from Γ, VASP relaxed twelve defect structures with PBEsol, and then, with r²SCAN, the best at each charge that the defect held. A relaxation stops, often at its first step in the second functional, once it is predicted to gain under 4 meV more in the first or 8 meV in the second, and that gain is counted. One that runs out of steps may have up to 50 meV left. The size correction (after Kumagai and Oba) uses a static permittivity of 10.6 to 14.1 by axis.", "Only its likeliest places were calculated, so a lower one may have been missed. Only the nearest neighbours are listed, so longer bonds may be left out.", "In such a compound of V, HSE06's gap may be too wide as well as too narrow, and the levels' depths err with it.", "The remaining notes are on the crystal's structure and ground state.", "In our tests on thirteen oxides of pentavalent V, the gap in r²SCAN was from 13% narrower than the measured one to 30% wider, and more often wider."], "structure": {"cell": {"a": 9.668, "b": 8.135, "c": 10.326, "beta": 117.27}, "sites": [["Zn", "2a", 0.0635, 0, 0.2366], ["Zn", "2a", 0.0664, 0.3882, 0.2273], ["Zn", "2a", 0.1936, 0.7517, 0.0823], ["Zn", "2a", 0.2518, 0.0068, 0.7402], ["Zn", "2a", 0.2607, 0.3816, 0.7376], ["Zn", "2a", 0.285, 0.7031, 0.3885], ["Zn", "2a", 0.3976, 0.4536, 0.2069], ["Zn", "2a", 0.4403, 0.0301, 0.2824], ["V", "2a", 0.0425, 0.7037, 0.5565], ["V", "2a", 0.144, 0.1748, 0.0035], ["V", "2a", 0.3598, 0.1894, 0.5202], ["V", "2a", 0.4678, 0.6776, 0.9696], ["O", "2a", 0.0115, 0.1824, 0.0794], ["O", "2a", 0.0581, 0.878, 0.6616], ["O", "2a", 0.0796, 0.5307, 0.6683], ["O", "2a", 0.0716, 0.3144, 0.8707], ["O", "2a", 0.131, 0.1964, 0.6013], ["O", "2a", 0.1377, 0.9768, 0.9455], ["O", "2a", 0.1848, 0.718, 0.5096], ["O", "2a", 0.1863, 0.1892, 0.3658], ["O", "2a", 0.2214, 0.5411, 0.2342], ["O", "2a", 0.2591, 0.8911, 0.2555], ["O", "2a", 0.3205, 0.2277, 0.1486], ["O", "2a", 0.3456, 0.195, 0.8852], ["O", "2a", 0.3461, 0.6294, 0.0454], ["O", "2a", 0.3825, 0.3713, 0.6076], ["O", "2a", 0.3972, 0.0253, 0.6404], ["O", "2a", 0.4154, 0.8555, 0.878], ["O", "2a", 0.4482, 0.5263, 0.8454], ["O", "2a", 0.4987, 0.1765, 0.4597]], "relaxed_in": "r²SCAN", "starting_structure": "a measured one from the Crystallography Open Database"}, "values": {"host_band_gap_eV": 3.99, "stable_charges": [1, 0], "transition_levels": [{"charges": "+1/0", "above_valence_band_eV": 2.63, "below_conduction_band_eV": 1.36}]}, "ground_state": {"method": "r²SCAN", "program": "our DFT code", "energy_above_hull_meV_per_atom": 8, "magnetic_order": "none"}, "notes_on_the_results": {"notes": ["VASP then ran HSE06 on three of the defect's structures and on the perfect cell, with the atoms held. Those are the states that were stable in r²SCAN or might become so, and the hybrid hasn't tested any other charge. The valence-band top is the perfect cell's highest level, moved by r²SCAN's step from its k-point to the true top, and the gap of 4.0 eV is HSE06's by our DFT code.", "As the Fermi level rises through the gap, the defect's charge goes from +1 to 0. (+1/0) lies 2.63 eV above the valence-band top and 1.36 eV below the conduction-band bottom. No negative state was found to be stable in the gap.", "Counting from the valence-band top, the study from r²SCAN's energies, in the same gap, has (+1/0) at 3.01 eV.", "At a charge of +1, it has 1 O at 1.04 Å. At a charge of 0, with one unpaired electron and 92% of the atoms' spin on one V, it has 1 O at 1.01 Å."]}, "run_times": {"this_property": ["Our DFT code, r²SCAN single point (60 atoms, 16 k-points): 45 s on 4 vCPUs (Intel Xeon 6975P-C).", "Our DFT code, HSE06 single point with band energies (60 atoms, 20 k-points, bands at 2 k-points): 34 min on 32 vCPUs (AMD EPYC).", "Our DFT code, r²SCAN single point with band energies (60 atoms, 30 k-points, bands at 4 k-points): 80 s on 4 vCPUs (AMD EPYC 9R45).", "Our DFT code, r²SCAN DFPT Γ-point phonons, permittivity and Born charges with their ground state (60 atoms, 24 k-points, further k-points of its own for the field's response): 14 min on 16 vCPUs (AMD EPYC).", "pydefect, finite-size charge corrections, 14 runs: 2 to 4 s each on 4 vCPUs, summing to 40 s.", "Its runs, timed or not, include those on the perfect crystal, and the semilocal search for the defect's structures."]}}